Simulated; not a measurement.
{"material": "amorphous SiO₂/largely crystalline HfO₂ with an oxide layer of 75% Te and 25% Sr", "family": "dipole layers between amorphous silica and largely crystalline hafnia", "design": {"dopant": "Sr", "codopant": "Te", "share": 75}, "added_cations_1e14_per_cm2": {"Sr": 1.81, "Te": 5.44}, "method": "Learned potentials made this structure. NEP89 quenched the two films, and PET-MAD relaxed them, and then, with every mass set to 25 u, melted the middle of the stack at 5000 K, held it at 3200 K for 4.5 ps, cooled it to 1400 K in 9 ps and then to 100 K, and relaxed it. r²SCAN at 500 eV (PAW, Γ point, dipole correction) then relaxed it for up to 12 steps, towards 0.12 eV/Å. Atoms tagged 0 stayed where the potentials put them, and those tagged 2 moved as one body. The undoped stacks' and crystalline oxides' values were calculated beforehand in the DFT code, with the same PAW files. A threshold shift is the vacuum step of a blank, which is the same stack with a layer of HfO₂, less this stack's.", "check_against_measurements": "This method missed its check: for six elements, differences between mean shifts were 0.32 V off, where 0.25 was allowed and predicting no change gives 0.44. That supports a large change's direction, and not its size. The other quantities are unchecked. Measured with Sr alone, in other stacks: the most negative of five caps of unknown dose (Kirsch et al., Applied Physics Letters, 2008), whose shifts were 0.25 to 0.6 V in size (Sivasubramani et al., VLSI Symposium 2007). No measured shift was compared for Te.", "limits": "There is no silicon channel, gate metal or fixed charge, and the layer was put at the interface by hand. The potentials have no explicit long-range electrostatics. PET-MAD's energies favour large dipoles more than r²SCAN's do, so it probably exaggerates differences between layers. The slab's free faces can set its gap. The melt's height is fixed by an assumed volume for each oxide, which the added thickness mostly repeats.", "note": "This is one small glass. Its step scatters from glass to glass by 0.6 to 1.2 V, depending on the layer, so only the mean of many is a prediction. A state's shares are as the DFT code divides it among the atoms, and another division would give other shares.", "zero_of_the_shifts": "The blank only adds HfO₂ to HfO₂, which should shift nothing, yet its vacuum step lies 0.26 ± 0.05 V from that of the stack with no layer, for an unknown cause. So the zero of these shifts is unsure by about that much, and those from the blank were mostly more negative than the measured ones.", "threshold_shift_of_all_cells_V": {"mean": -0.873, "standard_error": 0.079, "cells": 127, "mean_from_the_stack_with_no_layer": -0.61}, "r2SCAN": {"vacuum_step_hafnia_less_silica_eV": -0.741, "slab_gap_eV": 3.762, "highest_filled_state_shares": {"O": 0.88, "Si": 0.0, "Hf": 0.03, "Te": 0.09, "Sr": 0.0}, "lowest_empty_state_shares": {"O": 0.47, "Si": 0.03, "Hf": 0.02, "Te": 0.48, "Sr": 0.0}, "threshold_shift_V": -0.844, "largest_force_left_eV_per_angstrom": 0.029, "dopants": {"Sr": {"effective_coordination_number": 5.6, "oxygen_bond_angstrom": 2.549, "share_of_its_oxygens_on_Si": 0.25, "share_of_its_oxygens_on_Hf": 0.67}, "Te": {"effective_coordination_number": 3.26, "oxygen_bond_angstrom": 1.926, "share_of_its_oxygens_on_Si": 0.35, "share_of_its_oxygens_on_Hf": 0.4}}, "Si_O_Si_bridges": 42, "oxygens_on_one_Si": 12, "O_O_bonds": 0}, "structure_from_the_learned_potentials": {"cell_angstrom": [10.5, 10.5, 30.0], "elements": "O O Si O O O O Si O O O Si O O O Si O Si Si O O O O O O O Si O Si Si O O O Si O O Si O Si O Si O O O O Si O O Si O Si O O O O Si O O Si O O Si Si O O Si Si O Si Si O O O Hf O Hf O Hf Hf Hf Hf Hf O O O O O Hf O O O O O O O Hf O Hf O Hf O Hf O O Hf O Hf O Hf O O O Hf O O O O Hf O O O O O Hf O Hf Hf O O O Hf O Hf O O O O Hf O Hf O O O O O O O O Te O O O O O Te Sr O Te Te O O Sr O Te O Te", "tags": "0111011001111001111101001101100101010000011001100000110001111011000011011112221212222212111212112221222111221211112221221212112112111111222221211111111111111111111111", "positions_angstrom": [[8.967, 6.445, 8.38], [8.807, 9.12, 13.879], [9.708, 4.091, 14.63], [5.089, 6.938, 9.802], [9.405, 0.626, 8.266], [7.782, 3.153, 11.794], [9.165, 4.983, 10.519], [9.169, 3.607, 6.511], [5.308, 5.463, 5.552], [5.823, 1.497, 11.426], [7.703, 0.924, 13.211], [5.936, 7.975, 10.738], [4.818, 5.229, 12.683], [7.286, 8.563, 8.144], [1.901, 3.538, 7.793], [0.892, 1.692, 13.947], [9.06, 10.408, 11.248], [2.06, 4.331, 9.164], [9.828, 10.428, 9.756], [2.819, 9.34, 9.825], [4.008, 9.13, 7.633], [3.624, 4.763, 9.409], [6.119, 5.39, 7.985], [0.86, 5.498, 9.053], [3.265, 1.109, 11.212], [0.335, 2.946, 14.796], [3.455, 10.267, 8.628], [7.416, 5.603, 12.589], [1.767, 1.741, 10.981], [6.698, 5.622, 6.433], [3.082, 10.198, 5.471], [0.726, 0.699, 10.225], [2.336, 0.606, 7.804], [4.071, 1.088, 17.356], [7.866, 4.524, 6.086], [2.16, 1.124, 14.757], [9.377, 0.523, 6.639], [7.292, 7.122, 6.077], [1.704, 3.716, 6.19], [3.676, 7.601, 5.337], [1.979, 0.696, 6.21], [1.323, 2.187, 12.462], [5.775, 7.615, 12.306], [3.804, 6.419, 7.517], [4.608, 0.813, 9.151], [6.8, 2.115, 12.549], [5.428, 9.524, 10.736], [8.884, 2.026, 6.187], [8.414, 7.812, 9.054], [9.402, 3.874, 8.096], [4.685, 5.792, 8.708], [0.396, 0.261, 6.062], [1.756, 3.195, 10.266], [1.487, 2.203, 20.133], [2.661, 4.949, 5.627], [9.754, 5.168, 9.001], [0.123, 4.007, 5.829], [9.873, 5.302, 15.643], [8.964, 10.42, 12.917], [9.712, 4.524, 13.046], [7.529, 7.702, 10.418], [7.172, 8.71, 6.51], [8.513, 4.588, 11.955], [2.657, 6.754, 11.446], [8.358, 9.813, 6.141], [4.127, 9.036, 6.016], [3.829, 6.07, 5.934], [2.122, 2.226, 5.634], [6.025, 6.241, 13.101], [4.771, 0.528, 10.735], [5.762, 9.239, 5.844], [9.705, 8.822, 9.35], [9.354, 2.144, 19.683], [7.402, 3.178, 19.366], [8.78, 0.699, 16.302], [3.825, 9.431, 23.128], [0.324, 5.55, 24.608], [2.072, 1.594, 24.231], [3.672, 8.463, 18.523], [7.321, 4.187, 23.138], [5.647, 5.758, 20.423], [2.074, 6.846, 24.236], [9.063, 5.597, 22.656], [7.325, 7.994, 24.663], [9.061, 0.346, 22.645], [0.323, 7.992, 24.659], [2.196, 4.54, 18.977], [0.323, 4.184, 23.133], [4.631, 1.781, 15.952], [0.022, 8.502, 16.878], [7.362, 4.428, 21.006], [5.576, 8.316, 22.847], [5.194, 1.363, 18.55], [2.072, 5.596, 22.653], [0.428, 7.048, 20.669], [8.896, 9.211, 15.96], [7.32, 2.742, 24.661], [7.322, 9.433, 23.128], [9.07, 3.07, 22.844], [0.263, 8.45, 19.018], [9.072, 8.316, 22.844], [0.322, 9.432, 23.13], [7.317, 0.3, 24.602], [0.247, 4.421, 20.807], [7.341, 8.194, 19.092], [0.271, 9.926, 20.927], [9.069, 1.596, 24.23], [5.571, 3.07, 22.847], [2.176, 0.376, 20.596], [5.574, 5.598, 22.654], [5.535, 9.203, 19.08], [9.161, 7.127, 18.914], [9.087, 5.912, 20.527], [3.788, 9.632, 21.005], [3.824, 0.297, 24.601], [2.074, 3.067, 22.842], [0.323, 2.74, 24.654], [8.885, 0.368, 20.548], [5.57, 0.347, 22.643], [3.823, 7.991, 24.658], [5.511, 4.021, 19.208], [2.073, 8.317, 22.844], [7.357, 6.986, 20.832], [5.574, 6.846, 24.241], [1.927, 7.199, 18.595], [3.708, 3.1, 19.441], [5.571, 1.592, 24.231], [6.294, 6.498, 18.66], [3.769, 4.54, 21.027], [0.315, 0.299, 24.601], [5.48, 0.268, 20.422], [8.894, 4.569, 18.952], [2.208, 5.987, 20.4], [7.679, 8.154, 17.012], [2.01, 9.676, 19.009], [7.102, 1.556, 20.484], [7.32, 5.55, 24.618], [9.072, 6.847, 24.24], [3.82, 2.739, 24.66], [3.823, 4.183, 23.135], [2.07, 0.344, 22.648], [4.199, 7.484, 16.809], [3.823, 5.549, 24.61], [9.002, 9.689, 18.965], [3.899, 1.626, 20.762], [10.28, 0.586, 13.607], [3.284, 3.614, 14.268], [7.283, 9.618, 20.964], [0.318, 3.358, 19.148], [6.003, 6.653, 14.695], [5.899, 2.703, 13.747], [6.19, 9.536, 15.352], [3.248, 9.274, 12.719], [3.794, 10.032, 17.126], [7.363, 1.884, 15.8], [1.447, 6.365, 16.353], [8.256, 3.349, 14.897], [2.099, 8.577, 11.515], [3.948, 1.862, 14.156], [2.579, 6.288, 14.257], [2.89, 2.052, 17.888], [7.653, 5.688, 16.791], [7.408, 2.998, 17.327], [2.907, 5.179, 12.842], [3.972, 6.977, 20.126], [4.826, 8.337, 15.163]]}, "structure_after_r2SCAN": {"cell_angstrom": [10.5, 10.5, 30.0], "elements": "O O Si O O O O Si O O O Si O O O Si O Si Si O O O O O O O Si O Si Si O O O Si O O Si O Si O Si O O O O Si O O Si O Si O O O O Si O O Si O O Si Si O O Si Si O Si Si O O O Hf O Hf O Hf Hf Hf Hf Hf O O O O O Hf O O O O O O O Hf O Hf O Hf O Hf O O Hf O Hf O Hf O O O Hf O O O O Hf O O O O O Hf O Hf Hf O O O Hf O Hf O O O O Hf O Hf O O O O O O O O Te O O O O O Te Sr O Te Te O O Sr O Te O Te", "tags": "0111011001111001111101001101100101010000011001100000110001111011000011011112221212222212111212112221222111221211112221221212112112111111222221211111111111111111111111", "positions_angstrom": [[8.967, 6.445, 8.38], [8.692, 9.032, 13.736], [9.728, 3.919, 14.572], [5.098, 6.947, 9.78], [9.405, 0.626, 8.266], [7.795, 3.161, 11.691], [9.192, 5.011, 10.521], [9.169, 3.607, 6.511], [5.308, 5.463, 5.552], [5.87, 1.486, 11.333], [7.767, 0.927, 13.106], [5.939, 7.962, 10.737], [4.889, 5.139, 12.526], [7.286, 8.563, 8.144], [1.901, 3.538, 7.793], [0.907, 1.536, 13.866], [9.062, 10.382, 11.173], [2.058, 4.329, 9.164], [9.847, 10.402, 9.712], [2.838, 9.34, 9.821], [4.008, 9.13, 7.633], [3.631, 4.749, 9.395], [6.119, 5.39, 7.985], [0.86, 5.498, 9.053], [3.273, 1.105, 11.2], [0.324, 2.748, 14.757], [3.455, 10.267, 8.628], [7.484, 5.576, 12.63], [1.762, 1.704, 10.934], [6.698, 5.622, 6.433], [3.082, 10.198, 5.471], [0.758, 0.643, 10.169], [2.336, 0.606, 7.804], [3.933, 0.979, 17.104], [7.866, 4.524, 6.086], [2.235, 0.997, 14.588], [9.377, 0.523, 6.639], [7.292, 7.122, 6.077], [1.704, 3.716, 6.19], [3.676, 7.601, 5.337], [1.979, 0.696, 6.21], [1.243, 2.115, 12.39], [5.783, 7.56, 12.289], [3.804, 6.419, 7.517], [4.608, 0.813, 9.151], [6.843, 2.107, 12.45], [5.41, 9.504, 10.766], [8.884, 2.026, 6.187], [8.414, 7.812, 9.054], [9.402, 3.874, 8.096], [4.685, 5.792, 8.708], [0.396, 0.261, 6.062], [1.758, 3.167, 10.237], [1.311, 2.103, 19.812], [2.661, 4.949, 5.627], [9.754, 5.168, 9.001], [0.123, 4.007, 5.829], [9.889, 5.119, 15.593], [8.966, 10.344, 12.832], [9.771, 4.408, 13.002], [7.536, 7.707, 10.419], [7.172, 8.71, 6.51], [8.557, 4.564, 11.944], [2.707, 6.704, 11.333], [8.358, 9.813, 6.141], [4.127, 9.036, 6.016], [3.829, 6.07, 5.934], [2.122, 2.226, 5.634], [6.038, 6.167, 13.056], [4.776, 0.514, 10.723], [5.762, 9.239, 5.844], [9.723, 8.802, 9.297], [9.167, 2.026, 19.444], [7.186, 3.042, 19.132], [8.736, 0.602, 16.142], [3.607, 9.294, 22.838], [0.105, 5.413, 24.318], [1.854, 1.458, 23.942], [3.459, 8.403, 18.351], [7.102, 4.05, 22.848], [5.443, 5.639, 20.134], [1.855, 6.71, 23.946], [8.845, 5.461, 22.367], [7.107, 7.858, 24.373], [8.843, 0.21, 22.355], [0.105, 7.856, 24.369], [1.988, 4.45, 18.662], [0.104, 4.047, 22.844], [4.601, 1.692, 15.764], [-0.092, 8.344, 16.661], [7.154, 4.303, 20.734], [5.358, 8.18, 22.558], [5.032, 1.23, 18.32], [1.854, 5.46, 22.363], [0.218, 6.916, 20.436], [8.8, 9.096, 15.816], [7.102, 2.605, 24.371], [7.104, 9.296, 22.839], [8.851, 2.934, 22.555], [0.07, 8.322, 18.78], [8.854, 8.18, 22.555], [0.103, 9.295, 22.84], [7.099, 0.163, 24.313], [0.065, 4.294, 20.507], [7.146, 8.056, 18.814], [0.058, 9.788, 20.64], [8.85, 1.46, 23.941], [5.353, 2.934, 22.557], [1.955, 0.273, 20.313], [5.356, 5.462, 22.365], [5.361, 9.08, 18.82], [8.974, 7.006, 18.67], [8.883, 5.789, 20.265], [3.562, 9.495, 20.664], [3.606, 0.16, 24.312], [1.856, 2.931, 22.552], [0.105, 2.604, 24.364], [8.683, 0.229, 20.257], [5.352, 0.211, 22.353], [3.605, 7.855, 24.369], [5.305, 3.889, 18.945], [1.855, 8.181, 22.554], [7.143, 6.863, 20.561], [5.356, 6.709, 23.951], [1.753, 7.11, 18.411], [3.495, 2.985, 19.166], [5.352, 1.456, 23.942], [6.121, 6.35, 18.378], [3.538, 4.405, 20.744], [0.096, 0.163, 24.311], [5.29, 0.145, 20.15], [8.706, 4.432, 18.709], [2.0, 5.855, 20.14], [7.546, 7.998, 16.754], [1.775, 9.613, 18.71], [6.916, 1.423, 20.236], [7.101, 5.414, 24.329], [8.853, 6.711, 23.951], [3.601, 2.603, 24.371], [3.605, 4.047, 22.846], [1.852, 0.208, 22.359], [3.999, 7.381, 16.652], [3.604, 5.413, 24.32], [8.8, 9.578, 18.646], [3.683, 1.496, 20.477], [10.329, 0.384, 13.543], [3.303, 3.482, 14.057], [7.097, 9.486, 20.678], [0.099, 3.235, 18.845], [5.904, 6.541, 14.641], [5.919, 2.665, 13.644], [6.011, 9.452, 15.235], [3.046, 9.222, 12.682], [3.627, 9.928, 16.891], [7.318, 1.741, 15.614], [1.484, 6.161, 16.208], [8.252, 3.221, 14.775], [2.035, 8.462, 11.408], [3.989, 1.739, 13.973], [2.644, 6.129, 14.112], [2.75, 1.977, 17.566], [7.567, 5.537, 16.557], [7.251, 2.862, 17.11], [2.982, 5.047, 12.694], [3.783, 6.85, 19.893], [4.684, 8.224, 15.035]]}, "run_times": ["melt and quench of 2 cells with the learned potential PET-MAD, 64 runs (166 atoms): 2,461 to 4,590 s each on 4 vCPUs (AMD EPYC, Intel Xeon).", "r²SCAN relaxation, 128 runs (166 atoms): 135 to 1,340 s each on 16 vCPUs (AMD EPYC, Intel Xeon).", "HSE06 single point, 3 runs (166 atoms): 553 to 999 s each on 16 vCPUs (AMD EPYC, Intel Xeon)."]}